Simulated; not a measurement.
{"formula": "Ba2In3Ge", "space_group": "Pmm2", "property": "optical response and colour of a metal", "method": {"name": "r²SCAN", "program": "dft", "known_error": "In our tests on 21 metals, its reflectance near 633 nm missed the measured one by 4 percentage points in the median, but by 19 to 28 in copper, TiN and AuAl₂, and in an earlier test by 38 in VN."}, "notes": ["The spectrum is that of independent particles, without local fields or spin–orbit coupling. The free electrons' damping isn't calculated, but taken as 0.1 eV. The transitions between bands are smeared by 0.1 eV, and their lifetimes, which would smooth peaks and dips, are left out.", "A reflectance is a flat surface's at normal incidence, and the colour is that of its mirror reflection in daylight. They and ε are means over polarisations. The film is free-standing and has that mean ε, and the sunlight is AM1.5G. The sphere is far smaller than the wavelength, and a value for a range is a mean over photon energy. The dip is the lowest clear local minimum from 390 to 750 nm, and its place is only rough.", "The lowest plasmon is taken as the first energy at which ε₁ rises through zero with an ε₂ under 2, or under 5 if that zero is sharp. The strongest peak of energy loss can lie far higher. Over 8 eV ε₁ often grazes zero, so the plasmon can be many eV wide, and another zero could have counted. Its energy hasn't been tested against measurement."], "structure": {"cell": {"a": 4.785, "b": 5.159, "c": 8.237}, "sites": [["Ba", "1a", 0, 0, 0], ["Ba", "1c", 0.5, 0, 0.4814], ["In", "1b", 0, 0.5, 0.3199], ["In", "1b", 0, 0.5, 0.6614], ["In", "1d", 0.5, 0.5, 0.8314], ["Ge", "1d", 0.5, 0.5, 0.1564]], "relaxed_in": "r²SCAN", "starting_structure": "a calculated one from the Alexandria database"}, "values": {"unscreened_plasma_energy_of_free_electrons_eV": 2.57, "least_unscreened_plasma_energy_over_polarisations_eV": 2.34, "polarisation_of_plasmon_and_onset": "along a", "lowest_plasmon_eV": 10.33, "interband_onset_eV": null, "reflectance_percent": {"450 nm": 46, "550 nm": 42, "633 nm": 49, "650 nm": 49}, "permittivity_at_633_nm": {"ε1": 0.69, "ε2": 18}, "dip_in_reflectance": {"wavelength_nm": 520, "reflectance_percent": 39}, "interband_ε2": {"0.5 eV": 20, "0.75 eV": 16, "1 eV": 11, "1.25 eV": 13, "1.5 eV": 18, "2 eV": 17, "3 eV": 12, "5 eV": 6.4}, "colour_CIELAB": {"L*": 72, "a*": 8, "b*": -2, "C*": 8}, "sunlight_absorbed_by_an_opaque_piece_percent": 55, "daylight_through_a_10_nm_film_percent": 33, "width_of_hyperbolic_range_eV": 0.0, "absorption_of_a_small_sphere_in_water_um2_per_um3": {"400 to 700 nm": 14, "700 to 1350 nm": 5.4}, "mean_interband_ε2_from_800_to_2500_nm": 15}, "ground_state": {"method": "r²SCAN", "program": "dft", "energy_above_hull_meV_per_atom": 45, "magnetic_order": "none"}, "notes_on_the_results": {"notes": ["The free electrons' plasma energy is 2.57 eV (2.8 along a, 2.5 along b and 2.3 along c). The plasmon is given for light polarised along a, where the crystal conducts best. That polarisation's ε₁ first rises through zero at 0.80 eV, but with an ε₂ of 21 that is too damped to count as a plasmon. The lowest zero that is sharp, or has little loss, is the plasmon at 10.33 eV.", "Up to 8 eV, the mean ε₂ of the transitions between bands has a local peak of 21 at 1.8 eV. For light polarised along a, the ε₂ of the transitions between bands is already over 1 at 0.3 eV, the lowest energy that is looked at, so no onset is given. A clear window, in which it stays under 1 just above the plasmon, is looked for only where the plasmon lies under 5 eV.", "At 633 nm, by axis, ε is 0.98 + 25i along a, 7.2 + 6.2i along b and −6.2 + 23i along c. Depending on the polarisation, it reflects 57% along a, 29% along b and 61% along c, a contrast of 32 points.", "The absorption of a small sphere of it in water has no strong, clear peak between 0.5 and 5 eV, but rises to 87 μm² per μm³ by 5 eV. The sphere's plasmon needs ε₁ near −3.5 and a small ε₂.", "From 2.58 eV to 4.97 eV, ε₁ is negative for one polarisation and positive for another, and that is the widest of several such stretches. But to count as hyperbolic it has to be larger in size than ε₂ in both, and no such range is 0.05 eV wide. Within that stretch it comes nearest at 3.68 eV, where ε is −4.0 + 8.5i along a, 6.0 + 7.8i along b and −5.3 + 7.7i along c."]}, "run_times": {"this_property": ["r²SCAN single point with independent-particle optics (6 atoms, 288 k-points, 144-point k-mesh for the optics, 103 bands, k·p interpolation between the k-points): 54 s on 4 vCPUs (AMD EPYC)."]}}